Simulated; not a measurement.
{"property": "formation energy and charge levels of a defect in a 2D semiconductor or insulator", "host": "monolayer GeS (puckered)", "formula": "GeS", "defect": "Bi on a site of Ge", "symbol": "Bi_Ge", "series": ["Atoms on a site of Ge, in monolayer GeS, with what is put in changing", "Monolayers with Bi on the site of a cation, with the host changing"], "method": "Plane-wave PAW DFT in our DFT code, on a free-standing monolayer that repeats only in its plane, with no symmetry and no vibrations. r²SCAN+rVV10 made 74 rough relaxations in a cell of 48 sites at one k-point, from different sites, remade bonds, random moves and net spins, and from the lowest neutral shapes among 120 relaxations in a learned potential. The search had no starts from the learned potential PET-MAD. In 3,051 other cases its starts gave a neutral form over 0.1 eV (4% of a typical gap) below the other first starts' in 1.0%, and such a form of another defect in 2.4%. That test covered only neutral states. r²SCAN+rVV10 relaxed the lowest few at each charge in the main cell of 100 sites at Γ, and HSE06, which has no dispersion here, relaxed the lowest few of those, and each charge's shape at the next. r²SCAN+rVV10 also tried HSE06's lowest. rev-vdW-DF2 relaxed only r²SCAN+rVV10's lowest, or failing that HSE06's. Each of these three functionals has its own lattice, which is held. Forces were brought under 0.025 eV/Å. The charges from −2 to +2 were tried. The screened hybrid is a single point on HSE06's structure. It is r²SCAN with a share of exact exchange that follows the sheet's calculated screening, from 12% at short range to 100% at long range. Spin–orbit coupling is only in the values that name it, which are single points with any moment along the normal. Each listed charge's lowest state in the main cell was tested by our DFT code's search for lower electronic states. A charged cell is corrected to a lone defect by our own form of the dielectric-slab correction (after Komsa and others, Phys. Rev. X 4, 031044), with r²SCAN+rVV10's static polarisabilities and the far atoms' potentials.", "lab_check_and_known_error": "This kind missed its lab check for levels, sites and ionisation energies, and passed it for the type of doping. The levels were measured by tunnelling in Mo and W dichalcogenides on substrates, while these sheets are free, and are themselves uncertain by 0.1 to 0.35 eV. With spin–orbit shifts added, HSE06's one-electron levels missed 21 measured depths by 0.30 eV on average (14% of the gap, against a mark of 10%), mostly by being shallower, and ordered 87% of clearly different pairs rightly. Its charge transition levels missed 12 by 0.29 eV (15%), the screened hybrid's by 0.27 (14%), and both ordered only 55% rightly. HSE06 had the measured type of doping in 24 of 26 cases, and the site, shape or spin in 10 of 14, some of them measured on thicker crystals, and two hosts' ionisation energies missed by 3% on average. Before doubtful measurements were set aside those were 25 of 29, 10 of 15 and, for three hosts, 6%. No formation energy was checked against a measurement. In r²SCAN+rVV10, and mostly in Mo and W dichalcogenides, a cell about twice as large moved formation energies and levels by 0.02 eV on average (under 1% of the mean energy or gap), though a shallow carrier's can move by 0.2. In that functional VASP repeated 49 formation energies to 0.02 eV on average (0.7% of their mean size), and 99 levels to under 0.01 eV (0.3% of the gap). In 59 cases from across this kind, a search with three times the starts found an HSE06 state that was over 0.1 eV lower (4% of a typical gap) at 10 of 195 charges, by up to 0.85 eV, though at none in a Mo or W dichalcogenide.", "definitions": "A defect counts as named while its guests stay near their sites and no other atom leaves its own by most of a bond. Other defects of the same atoms, such as swaps, weren't searched in full. Charge transition levels are thermodynamic, between the lowest shapes and spins found at each charge, and include the weakly screened energy of charging a sheet in vacuum. Of the band gaps, only the screened hybrid's and G₀W₀'s have that energy too, so a level just beyond another method's edge (a negative depth) can be inside a free sheet's gap. The screened hybrid's depths can be a few tenths of an eV too large, as its gap is mostly wider than G₀W₀'s and lacks spin–orbit coupling. A substrate or a dielectric would narrow the gap, and make donors and acceptors shallower. A carrier spreads over the cell if its mean weight on the outer half of the atoms is over 60% of that on all. A charge that is only such a carrier isn't counted, and a method that doesn't hold a charge has no value for its levels. A defect that is positive at mid-gap acts as a donor, and one that is negative as an acceptor, while a neutral one may still be a deep trap. There two charges are given where a level lies within 0.1 eV, and a neutral defect's spread carrier counts as given up. The screening length is 2π times the in-plane polarisability. One-electron levels are Kohn–Sham eigenvalues above that method's valence band, aligned by the far atoms with no charge correction. They're among the ten bands on either side of the last filled one, less those that spread over the cell. Without spin or spin–orbit coupling each holds two electrons. HSE06's solid reservoirs have r²SCAN+rVV10's cells, which are scaled to its own minimum unless they hold layers, chains or molecules. In a limit that is rich in one of the host's elements, the monolayer sets the other's, and no further compound is considered. A method in which the monolayer is unstable against its elements has no such limits. Heights count from the bent sheet, and nearest atoms are in Å from the defect's middle, with z along the normal. Moments are Hirshfeld's. A small v is a vacancy.", "notes": ["Bi_Ge(-2) fits the model of its charge poorly, so its correction is less sure.", "At the charge +2, r²SCAN+rVV10 didn't hold a further hole at the defect."], "host_values": {"lattice_constants_Å": {"HSE06": [3.543, 4.653], "r²SCAN+rVV10": [3.533, 4.606], "rev-vdW-DF2": [3.67, 4.376]}, "bonds_in_HSE06_Å": {"Ge–S": [2.4, 2.41]}, "band_gap_eV": {"HSE06": 2.46, "screened hybrid": 3.46, "r²SCAN+rVV10": 1.98, "rev-vdW-DF2": 1.65, "r²SCAN+rVV10 with spin–orbit coupling": 1.96, "G₀W₀ from r²SCAN, on HSE06's structure": 3.44}, "valence_band_from_the_vacuum_eV": {"HSE06": -5.59, "screened hybrid": -6.14, "r²SCAN+rVV10": -5.34, "rev-vdW-DF2": -5.16, "r²SCAN+rVV10 with spin–orbit coupling": -5.34}, "static_screening_length_in_r²SCAN+rVV10_Å": 34.8, "carriers_trapped_by_the_perfect_sheet": {"about": "In the same cells and methods, the sheet with no defect was searched for a pair of holes or of electrons that traps itself, from joined atoms and broken bonds, and in HSE06 for a single carrier, from a few distortions. A positive depth means that they are lower trapped than in the band, and a negative one that the state is metastable. No barrier to trapping was calculated, and none of this was checked against a measurement.", "states": [{"carriers": "an electron", "structure_in_HSE06": "No bond is made or broken. The sheet bends by 0.1 Å across the cell. The largest moment is 0.28 μB, on Ge.", "transition": "(0/-1)", "below_the_conduction_band_eV": {"HSE06": -0.33, "screened hybrid": 0.19}}, {"carriers": "two electrons", "structure_in_HSE06": "One S lies 0.87 Å outwards and 0.64 Å sideways from a site of S, with 2 Ge at 2.31 Å. From it, that site's other neighbours are 1 Ge at 3.06 Å. Of the host's atoms, these have drawn apart: Ge–S from 2.41 to 3.12 Å and Ge–S from 2.41 to 3.13 Å. The sheet bends by 0.4 Å across the cell.", "transition": "(0/-2)", "below_the_conduction_band_eV": {"HSE06": -0.29, "screened hybrid": 0.2, "r²SCAN+rVV10": -0.5}}, {"carriers": "a hole", "structure_in_HSE06": "No bond is made or broken. The sheet bends by 0.2 Å across the cell. The largest moment is 0.40 μB, on Ge.", "transition": "(+1/0)", "above_the_valence_band_eV": {"HSE06": -0.45, "screened hybrid": 0.01}}, {"carriers": "two holes", "structure_in_HSE06": "One S lies 0.40 Å outwards and 1.13 Å sideways from a site of S, with 3 Ge at 2.27, 2.50 and 2.58 Å. From it, that site's other neighbours are 1 Ge at 4.03 Å. The sheet bends by 0.5 Å across the cell.", "transition": "(+2/0)", "above_the_valence_band_eV": {"HSE06": -0.61, "screened hybrid": -0.24, "r²SCAN+rVV10": -0.97}}]}, "formation_energy_eV_per_formula_unit": {"HSE06": -0.44, "r²SCAN+rVV10": -0.32, "rev-vdW-DF2": -0.46}}, "formation_energy_when_neutral_eV": {"from solid Bi (R-3m) and diamond-structure Ge": {"HSE06": 1.07, "r²SCAN+rVV10": 0.95, "rev-vdW-DF2": 0.97}, "on the two limits": "They are lower bounds, since a guest's own compounds with the host's elements may form first, which can raise them by several eV.", "Ge-rich, with Bi from solid Bi (R-3m)": {"HSE06": 1.07, "r²SCAN+rVV10": 0.95, "rev-vdW-DF2": 0.97}, "S-rich, with Bi from solid Bi (R-3m)": {"HSE06": 0.62, "r²SCAN+rVV10": 0.63, "rev-vdW-DF2": 0.5}}, "charge_with_the_Fermi_level_at_mid_gap": {"HSE06": "+1 or 0", "screened hybrid": "+1 or 0", "r²SCAN+rVV10": "+1 or 0", "rev-vdW-DF2": "+1 or 0"}, "charges_stable_within_the_gap": {"HSE06": [1, 0, -1], "screened hybrid": [1, 0, -1]}, "charge_transition_levels": [{"transition": "(+1/0)", "from_the_vacuum_eV": {"HSE06": -4.27, "screened hybrid": -4.41, "r²SCAN+rVV10": -4.39, "rev-vdW-DF2": -4.28, "r²SCAN+rVV10 with spin–orbit coupling": -4.6}, "above_the_valence_band_eV": {"HSE06": 1.32, "screened hybrid": 1.73, "r²SCAN+rVV10": 0.95, "rev-vdW-DF2": 0.87, "r²SCAN+rVV10 with spin–orbit coupling": 0.74}, "below_the_conduction_band_eV": {"HSE06": 1.14, "screened hybrid": 1.73, "r²SCAN+rVV10": 1.03, "rev-vdW-DF2": 0.78, "r²SCAN+rVV10 with spin–orbit coupling": 1.22}}, {"transition": "(0/-1)", "from_the_vacuum_eV": {"HSE06": -3.96, "screened hybrid": -3.92, "r²SCAN+rVV10": -3.84, "rev-vdW-DF2": -3.75, "r²SCAN+rVV10 with spin–orbit coupling": -3.82}, "above_the_valence_band_eV": {"HSE06": 1.63, "screened hybrid": 2.22, "r²SCAN+rVV10": 1.49, "rev-vdW-DF2": 1.41, "r²SCAN+rVV10 with spin–orbit coupling": 1.52}, "below_the_conduction_band_eV": {"HSE06": 0.83, "screened hybrid": 1.24, "r²SCAN+rVV10": 0.49, "rev-vdW-DF2": 0.25, "r²SCAN+rVV10 with spin–orbit coupling": 0.44}}, {"transition": "(-1/-2)", "from_the_vacuum_eV": {"HSE06": -2.57, "screened hybrid": -2.61, "r²SCAN+rVV10": -2.63, "rev-vdW-DF2": -2.77, "r²SCAN+rVV10 with spin–orbit coupling": -2.68}, "above_the_valence_band_eV": {"HSE06": 3.02, "screened hybrid": 3.53, "r²SCAN+rVV10": 2.7, "rev-vdW-DF2": 2.39, "r²SCAN+rVV10 with spin–orbit coupling": 2.66}, "below_the_conduction_band_eV": {"HSE06": -0.56, "screened hybrid": -0.07, "r²SCAN+rVV10": -0.72, "rev-vdW-DF2": -0.73, "r²SCAN+rVV10 with spin–orbit coupling": -0.7}, "notes_on_the_results": {"caution": ["In HSE06 and the screened hybrid the perfect sheet's own level for trapped electrons is deeper than this one or within 0.2 eV of it, so in this step the defect holds them little better, if at all."]}}], "agreement_of_the_methods": "HSE06, r²SCAN+rVV10 and rev-vdW-DF2 agree on the sign of the formation energy from the elements, and span 0.12 eV, or 11% of the largest. HSE06, screened hybrid, r²SCAN+rVV10 and rev-vdW-DF2 agree on its charge at mid-gap, though a level lies close to there. From the vacuum, the 4 functionals' (+1/0) levels span 0.14 eV, or 6% of HSE06's gap. From the vacuum, the 4 functionals' (0/-1) levels span 0.21 eV, or 9% of HSE06's gap. From the vacuum, the 4 functionals' (-1/-2) levels span 0.20 eV, or 8% of HSE06's gap.", "states": [{"charge": 1, "method": "HSE06", "net_spin_μB": 0, "structure": "One Bi lies 0.22 Å sideways from a site of Ge, with 3 S at 2.55 and 2.57 (×2) Å.", "Bader_charges_e": ["Bi +1.29"], "one_electron_levels_in_the_gap_eV": {"HSE06": ["2.13: empty, 42% on Ge, 39% on S, 19% on Bi", "2.22: empty, 40% on Ge, 36% on S, 24% on Bi"], "r²SCAN+rVV10 with spin–orbit coupling": ["1.23 (×2): empty", "1.80 (×2): empty"]}, "charge_correction_eV": 0.69, "nearest_atoms": ["Bi 0.00 0.00 1.32", "S -1.87 -1.75 1.08", "S 1.87 -1.75 1.08", "S 0.00 0.61 -1.15", "S 1.76 2.84 0.94", "S -1.77 2.84 0.94", "Ge 3.67 -0.10 1.27", "Ge -3.67 -0.10 1.27"]}, {"charge": 0, "method": "HSE06", "net_spin_μB": 1, "structure": "One Bi lies 0.37 Å outwards and 0.14 Å sideways from a site of Ge, with 2 S at 2.59 Å. From it, that site's other neighbours are 1 S at 3.10 Å. The sheet bends by 0.2 Å across the cell.", "largest_moments_μB": ["Bi 0.63", "S 0.14"], "Bader_charges_e": ["Bi +0.93"], "one_electron_levels_in_the_gap_eV": {"HSE06": ["0.98: up, filled, 49% on Bi, 35% on S, 16% on Ge", "2.32: up, empty, 48% on Ge, 38% on S, 14% on Bi", "2.18: down, empty, 39% on Bi, 31% on Ge, 30% on S"], "r²SCAN+rVV10 with spin–orbit coupling": ["0.78: filled", "1.30: empty"]}, "nearest_atoms": ["Bi 0.00 0.00 1.64", "S -1.87 -1.73 1.20", "S 1.87 -1.73 1.20", "S 0.00 0.65 -1.39", "S -1.75 2.84 0.86", "S 1.75 2.84 0.86", "Ge 3.63 -0.05 1.28", "Ge -3.63 -0.05 1.28"], "next_states_found": [{"higher_by_eV": {"HSE06": 0.01}, "net_spin_μB": 1, "structure": "One Bi lies 0.20 Å outwards and 0.34 Å sideways from a site of Ge, with 3 S at 2.55, 2.62 and 3.03 Å."}]}, {"charge": -1, "method": "HSE06", "net_spin_μB": 0, "structure": "One S lies 0.84 Å outwards and 0.72 Å sideways from a site of S, with 2 Ge at 2.35 Å and 1 Bi at 2.82 Å. One Bi lies 0.94 Å inwards and 0.23 Å sideways from a site of Ge, with 3 S at 2.63, 2.73 and 2.82 Å and 1 Ge at 2.87 Å. Those two sites are 2.41 Å apart. Of the host's atoms, these have drawn apart: Ge–S from 2.41 to 2.95 Å. The sheet bends by 0.3 Å across the cell.", "Bader_charges_e": ["S -0.93", "Bi +0.75"], "one_electron_levels_in_the_gap_eV": {"HSE06": ["0.56: filled, 36% on S, 33% on Ge, 31% on Bi"], "r²SCAN+rVV10 with spin–orbit coupling": ["0.47 (×2): filled"]}, "charge_correction_eV": 0.65, "nearest_atoms": ["S -0.11 0.77 -2.03", "Bi 0.14 -0.83 0.28", "Ge 1.90 1.92 -1.63", "Ge -2.06 2.05 -1.71", "S -1.96 -2.27 0.92", "S 1.98 -2.58 1.27", "Ge 1.63 -2.86 -1.09", "S 3.33 -0.03 -1.00", "Ge -1.79 -3.07 -1.32", "S 1.66 2.50 0.71", "S -1.84 2.49 0.65", "S -3.58 0.13 -1.28", "Ge -3.63 -0.56 1.03", "Ge 3.61 -0.86 1.32"], "next_states_found": [{"higher_by_eV": {"HSE06": 0.27}, "net_spin_μB": 0, "structure": "One S lies 0.97 Å outwards and 0.98 Å sideways from a site of S, with 2 Ge at 2.19 and 2.36 Å. One Ge lies 1.13 Å inwards and 0.99 Å sideways from a site of Ge, with 3 S at 2.19 and 2.30 (×2) Å and 1 Bi at 2.75 Å. One Ge lies 0.48 Å inwards and 0.34 Å sideways from a site of S, with 2 S at 2.24 and 2.35 Å, 1 Ge at 2.56 Å and 1 Bi at 2.83 Å. One S lies 1.43 Å outwards and 1.26 Å sideways from a site of S, with 2 Ge at 2.24 and 2.47 Å. One Bi lies 0.49 Å outwards and 0.23 Å sideways from a site of Ge, with 1 S at 2.57 Å and 2 Ge at 2.75 and 2.83 Å. A site of Ge is empty, and around it S–S is 3.47 Å, against 3.54 Å in the perfect sheet. Of the host's atoms, these have drawn apart: Ge–S from 2.41 to 2.93 Å. The sheet bends by 0.7 Å across the cell."}, {"higher_by_eV": {"HSE06": 0.59}, "net_spin_μB": 0, "structure": "One Bi lies 0.97 Å outwards and 0.51 Å sideways from a site of Ge, with 2 S at 2.60 Å. From it, that site's other neighbours are 1 S at 3.78 Å. The sheet bends by 0.2 Å across the cell."}]}, {"charge": -2, "method": "HSE06", "net_spin_μB": 1, "structure": "One S lies 0.91 Å outwards and 0.72 Å sideways from a site of S, with 2 Ge at 2.37 Å and 1 Bi at 2.69 Å. One Bi lies 1.10 Å inwards and 0.11 Å sideways from a site of Ge, with 3 S at 2.69 and 2.96 (×2) Å and 2 Ge at 2.95 Å. Those two sites are 2.41 Å apart. Of the host's atoms, these have drawn apart: Ge–S from 2.41 to 2.86 Å. The sheet bends by 0.3 Å across the cell.", "largest_moments_μB": ["Bi 0.40", "S 0.08", "S 0.08"], "Bader_charges_e": ["S -0.92", "Bi +0.48"], "one_electron_levels_in_the_gap_eV": {"HSE06": ["0.63: up, filled, 37% on Ge, 35% on S, 28% on Bi", "1.42: up, filled, 38% on S, 33% on Bi, 29% on Ge", "0.74: down, filled, 37% on Ge, 34% on S, 29% on Bi", "2.20: down, empty, 44% on Ge, 36% on S, 20% on Bi"], "r²SCAN+rVV10 with spin–orbit coupling": ["0.50: filled", "0.57: filled", "1.40: filled", "1.75: empty"]}, "charge_correction_eV": 2.51, "nearest_atoms": ["S 0.00 0.93 -2.06", "Bi 0.00 -0.62 0.15", "Ge -2.03 2.09 -1.65", "Ge 2.03 2.09 -1.65", "S -1.99 -2.54 1.22", "S 1.99 -2.54 1.21", "Ge 1.64 -2.73 -1.11", "Ge -1.65 -2.73 -1.10", "S 1.75 2.62 0.69", "S -1.75 2.62 0.69", "S 3.45 0.16 -1.11", "S -3.45 0.16 -1.10", "Ge 3.49 -0.71 1.22", "Ge -3.50 -0.71 1.24"], "next_states_found": [{"higher_by_eV": {"HSE06": 0.1}, "net_spin_μB": 1, "structure": "One S lies 1.00 Å outwards and 1.00 Å sideways from a site of S, with 2 Ge at 2.20 and 2.36 Å. One Ge lies 1.10 Å inwards and 1.07 Å sideways from a site of Ge, with 3 S at 2.20, 2.31 and 2.34 Å and 1 Bi at 2.75 Å. One Ge lies 1.27 Å inwards and 0.52 Å sideways from a site of Ge, with 1 S at 2.32 Å, 1 Ge at 2.66 Å and 1 Bi at 2.88 Å. From it, that site's other neighbours are 2 S at 2.75 and 3.05 Å. One S lies 1.01 Å outwards and 1.18 Å sideways from a site of S, with 3 Ge at 2.32, 2.51 and 2.56 Å. From it, that site's other neighbours are 1 Ge at 3.48 Å. One Bi lies 0.34 Å outwards and 0.20 Å sideways from a site of Ge, with 1 S at 2.60 Å and 2 Ge at 2.75 and 2.88 Å. Of the host's atoms, these have drawn apart: Ge–S from 2.41 to 2.98 Å. The sheet bends by 0.7 Å across the cell."}, {"higher_by_eV": {"HSE06": 0.26}, "net_spin_μB": 1, "structure": "One Bi lies 0.67 Å outwards and 0.65 Å sideways from a site of Ge, with 1 S at 2.62 Å and 1 Ge at 2.75 Å. From it, that site's other neighbours are 2 S at 3.16 and 3.44 Å. Of the host's atoms, these have drawn apart: Ge–S from 2.41 to 3.14 Å. The sheet bends by 0.4 Å across the cell."}]}], "lowest_neutral_shapes_of_the_search": [{"method": "r²SCAN+rVV10, roughly, in the small cell", "above_the_lowest_eV": 0.0, "net_spin_μB": 1, "structure": "One Bi lies 0.39 Å outwards and 0.12 Å sideways from a site of Ge, with 2 S at 2.59 Å. From it, that site's other neighbours are 1 S at 3.09 Å."}, {"method": "r²SCAN+rVV10, roughly, in the small cell", "above_the_lowest_eV": 0.05, "net_spin_μB": 1, "structure": "One Bi lies 0.21 Å outwards and 0.35 Å sideways from a site of Ge, with 3 S at 2.57, 2.64 and 2.94 Å."}, {"method": "r²SCAN+rVV10, roughly, in the small cell", "above_the_lowest_eV": 0.48, "net_spin_μB": 1, "structure": "One S lies 1.05 Å outwards and 1.10 Å sideways from a site of S, with 2 Ge at 2.18 and 2.35 Å. One Ge lies 1.05 Å inwards and 0.90 Å sideways from a site of Ge, with 3 S at 2.18, 2.30 and 2.32 Å and 1 Bi at 2.72 Å. One Bi lies 0.45 Å outwards and 0.18 Å sideways from a site of Ge, with 2 S at 2.63 and 2.88 Å and 1 Ge at 2.72 Å. The sheet bends by 0.2 Å across the cell."}], "run_times": ["r²SCAN+rVV10 single point in our DFT code (48 atoms): 17 s on 4 vCPUs (AMD EPYC).", "r²SCAN+rVV10 rough relaxations of the search, up to eight in turn, in our DFT code, 16 runs (48 atoms): 118 to 2,422 s each on 4 vCPUs (AMD EPYC, AMD EPYC 9755).", "relaxations with a learned potential, and not DFT (48 atoms): 7 s on one shared H100.", "r²SCAN+rVV10 single point in our DFT code, 6 runs (100 atoms): 32 to 147 s each on 16 vCPUs (AMD EPYC, AMD EPYC 9755, Intel Xeon).", "r²SCAN+rVV10 relaxation in our DFT code, 11 runs (100 atoms): 100 to 632 s each on 16 vCPUs (AMD EPYC, AMD EPYC 9755, Intel Xeon 6975P-C).", "HSE06 single point in our DFT code (100 atoms): 12 s on one H200.", "HSE06 relaxation in our DFT code, 14 runs (100 atoms): 11 to 43 s each on one H100.", "HSE06 relaxation in our DFT code (100 atoms): 19 s on one H200.", "HSE06 search for a lower electronic state in our DFT code, 5 runs (100 atoms): 24 to 35 s each on one H100.", "r²SCAN+rVV10 search for a lower electronic state in our DFT code, 5 runs (100 atoms): 175 to 279 s each on 16 vCPUs (AMD EPYC 9755).", "screened hybrid single point in our DFT code (100 atoms): 23 s on one H200.", "screened hybrid single point with a search for a lower electronic state in our DFT code, 4 runs (100 atoms): 37 to 78 s each on one H100.", "rev-vdW-DF2 single point in our DFT code (100 atoms): 49 s on 16 vCPUs (Intel Xeon).", "rev-vdW-DF2 relaxation with a search for a lower electronic state in our DFT code, 4 runs (100 atoms): 123 to 472 s each on 16 vCPUs (AMD EPYC 9755, AMD EPYC 9845, Intel Xeon 6975P-C).", "r²SCAN+rVV10 spin–orbit single point in our DFT code (100 atoms): 9 s on one H200.", "r²SCAN+rVV10 spin–orbit single point with a search for a lower electronic state in our DFT code, 4 runs (100 atoms): 13 to 27 s each on one H100."]}